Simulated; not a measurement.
{"formula": "Nb13In3", "space_group": "Amm2", "property": "plasma frequency and Fermi velocity", "method": {"name": "r²SCAN", "program": "The DFT code and BoltzTraP2 26.3.1", "known_error": "In our tests on 28 metals, its plasma frequencies missed the measured ones by 13% in the median and were mostly too high, most of all in the magnets Fe and FeSn, at 1.7 and 2.6 times the measured."}, "notes": ["BoltzTraP2 interpolated the bands from 777 irreducible k-points. The sums over the Fermi surface are at 300 K, without spin–orbit coupling. The plasma frequency is Drude's, unscreened. All electrons are taken to have one mean free path λ, which isn't calculated. Correlations that make electrons heavier are left out."], "structure": {"cell": {"a": 6.851, "b": 9.261, "c": 9.43}, "sites": [["Nb", "2a", 0, 0, 0], ["Nb", "2a", 0, 0, 0.4898], ["Nb", "2b", 0.5, 0, 0.0039], ["Nb", "4c", 0.2442, 0, 0.2463], ["Nb", "4d", 0, 0.2381, 0.2422], ["Nb", "4e", 0.5, 0.2381, 0.2409], ["Nb", "8f", 0.2455, 0.2439, 0.9975], ["In", "2b", 0.5, 0, 0.4905], ["In", "4c", 0.2477, 0, 0.7493]], "relaxed_in": "r²SCAN", "starting_structure": "a calculated one from the Alexandria database"}, "values": {"plasma_frequency_eV": 3.27, "rms_fermi_velocity_1e5_m_per_s": 2.88, "resistivity_times_mean_free_path_1e-16_ohm_m2": 14.3, "lowest_plasma_frequency_eV": 3.01, "highest_plasma_frequency_eV": 3.64, "resistivity_times_mean_free_path_along_best_axis_1e-16_ohm_m2": 11.7, "resistivity_times_mean_free_path_along_worst_axis_1e-16_ohm_m2": 16.4}, "ground_state": {"method": "r²SCAN", "program": "dft", "energy_above_hull_meV_per_atom": 53, "magnetic_order": "none"}, "notes_on_the_results": {"notes": ["The plasma frequency is 3.64 eV along a, 3.11 along c and 3.01 along b, with a root mean square of 3.27. On their own k-mesh, these sums have 0.92 states per eV and atom at the Fermi level.", "The resistivity times λ is 11.7 × 10⁻¹⁶ Ω m² along a, 15.7 along c and 16.4 along b, with a harmonic mean of 14.3."]}, "run_times": {"this_property": ["r²SCAN single point with band energies, 7 runs (16 atoms, 144 k-points): from 21 s (bands at 124 k-points) to 2.0 min (bands at 320 k-points) on 16 vCPUs, summing to 7.5 min.", "BoltzTraP2, band interpolation and Boltzmann transport, 4 runs (16 atoms, 14 bands): from 3 s (54 irreducible k-points) to 7 s (777 irreducible k-points) on 4 vCPUs (Intel Xeon), summing to 17 s.", "Together these used 2.0 vCPU-hours."]}}